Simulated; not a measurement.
{"formula": "Sc4PdSnO", "space_group": "Cmcm", "property": "plasma frequency and Fermi velocity", "method": {"name": "r²SCAN", "program": "The DFT code and BoltzTraP2 26.3.1", "known_error": "In our tests on 28 metals, its plasma frequencies missed the measured ones by 13% in the median and were mostly too high, most of all in the magnets Fe and FeSn, at 1.7 and 2.6 times the measured."}, "notes": ["BoltzTraP2 interpolated the bands from 932 irreducible k-points. The sums over the Fermi surface are at 300 K, without spin–orbit coupling. The plasma frequency is Drude's, unscreened. All electrons are taken to have one mean free path λ, which isn't calculated. Correlations that make electrons heavier are left out."], "values": {"plasma_frequency_eV": 1.29, "rms_fermi_velocity_1e5_m_per_s": 1.73, "resistivity_times_mean_free_path_1e-16_ohm_m2": 56.8, "lowest_plasma_frequency_eV": 0.91, "highest_plasma_frequency_eV": 1.5, "resistivity_times_mean_free_path_along_best_axis_1e-16_ohm_m2": 43.0, "resistivity_times_mean_free_path_along_worst_axis_1e-16_ohm_m2": 91.7}, "structure": {"cell": {"a": 6.102, "b": 14.399, "c": 6.099}, "sites": [["Sc", "4c", 0, 0.0625, 0.25], ["Sc", "4c", 0, 0.4107, 0.25], ["Sc", "8d", 0.25, 0.25, 0], ["Pd", "4c", 0, 0.8813, 0.25], ["Sn", "4c", 0, 0.6092, 0.25], ["O", "4c", 0, 0.2556, 0.25]], "relaxed_in": "r²SCAN", "starting_structure": "a calculated one from the Alexandria database"}, "ground_state": {"method": "r²SCAN", "program": "dft", "energy_above_hull_meV_per_atom": 109, "magnetic_order": "none"}, "notes_on_the_results": {"notes": ["The plasma frequency is 1.50 eV along c, 1.37 along a and 0.91 along b, with a root mean square of 1.29. On their own k-mesh, these sums have 0.41 states per eV and atom at the Fermi level.", "The resistivity times λ is 43.0 × 10⁻¹⁶ Ω m² along c, 53.6 along a and 91.7 along b, with a harmonic mean of 56.8."]}, "run_times": {"this_property": ["r²SCAN single point with band energies, 7 runs (14 atoms, 200 k-points): from 23 s (bands at 62 k-points) to 63 s (bands at 932 k-points) on 16 vCPUs (Intel Xeon), summing to 4.1 min.", "BoltzTraP2, band interpolation and Boltzmann transport, 4 runs (14 atoms, 7 bands): from 4 s (62 irreducible k-points) to 9 s (932 irreducible k-points) on 4 vCPUs (Intel Xeon), summing to 21 s.", "Together these used 67 vCPU-minutes."]}}